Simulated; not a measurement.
{"formula": "Ca5Ag5Zn2", "space_group": "C2/m", "property": "plasma frequency and Fermi velocity", "method": {"name": "r²SCAN", "program": "The DFT code and BoltzTraP2 26.3.1", "known_error": "In our tests on 28 metals, its plasma frequencies missed the measured ones by 13% in the median and were mostly too high, most of all in the magnets Fe and FeSn, at 1.7 and 2.6 times the measured."}, "notes": ["BoltzTraP2 interpolated the bands from 11057 irreducible k-points. The sums over the Fermi surface are at 300 K, without spin–orbit coupling. The plasma frequency is Drude's, unscreened. All electrons are taken to have one mean free path λ, which isn't calculated. Correlations that make electrons heavier are left out."], "values": {"plasma_frequency_eV": 4.04, "rms_fermi_velocity_1e5_m_per_s": 5.49, "resistivity_times_mean_free_path_1e-16_ohm_m2": 17.9, "lowest_plasma_frequency_eV": 3.4, "highest_plasma_frequency_eV": 4.37, "resistivity_times_mean_free_path_along_best_axis_1e-16_ohm_m2": 15.4, "resistivity_times_mean_free_path_along_worst_axis_1e-16_ohm_m2": 24.6}, "structure": {"cell": {"a": 15.579, "b": 4.397, "c": 11.357, "beta": 130.27}, "sites": [["Ca", "2a", 0, 0, 0], ["Ca", "4i", 0.1053, 0, 0.4194], ["Ca", "4i", 0.206, 0, 0.8304], ["Ag", "2d", 0, 0.5, 0.5], ["Ag", "4i", 0.261, 0, 0.3299], ["Ag", "4i", 0.4424, 0, 0.1731], ["Zn", "4i", 0.3559, 0, 0.7387]], "relaxed_in": "r²SCAN", "starting_structure": "a calculated one from the Alexandria database"}, "ground_state": {"method": "r²SCAN", "program": "dft", "energy_above_hull_meV_per_atom": 48, "magnetic_order": "none"}, "notes_on_the_results": {"notes": ["The plasma frequency is 4.37 eV along b, 4.28 at 9° from a and 3.40 at 9° from the normal to the ab plane, with a root mean square of 4.04. On their own k-mesh, these sums have 0.51 states per eV and atom at the Fermi level.", "The resistivity times λ is 15.4 × 10⁻¹⁶ Ω m² along b, 16.0 at 9° from a and 24.6 at 9° from the normal to the ab plane, with a harmonic mean of 17.9."]}, "run_times": {"this_property": ["r²SCAN single point with band energies, 24 runs (12 atoms, 160 k-points): from 14 s (bands at 88 k-points) to 73 s (bands at 1,106 k-points) on 16 vCPUs, summing to 17 min.", "BoltzTraP2, band interpolation and Boltzmann transport, 4 runs (12 atoms, 8 bands): from 4 s (88 irreducible k-points) to 11 s (1,440 irreducible k-points) on 4 vCPUs, summing to 28 s.", "BoltzTraP2, band interpolation and Boltzmann transport, 2 runs (12 atoms, 8 bands): 65 s (3,989 irreducible k-points) and 5.3 min (11,057 irreducible k-points) on 32 vCPUs.", "Together these used 7.9 vCPU-hours."]}}